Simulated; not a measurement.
{"formula": "GdNpCl6", "space_group": "C2", "property": "magnetic ground state among collinear orders", "method": {"name": "r²SCAN+rVV10", "program": "dft", "known_error": "On compounds of Ce, Yb and the actinides in our tests, it told rightly whether a magnet has a net moment or is an antiferromagnet in 29 of 41, and gave moments to 30 of 43 that have no magnetic order."}, "notes": ["The moments are spins alone, and a site's is that within a sphere whose radius is about 0.4 of its atom's shortest bond.", "The values with spin–orbit coupling rest on a further run, with no atom moved and the spins started along c. All the others leave it out. A small change in an actinide's spin doesn't show that the coupling matters little.", "A partly filled 5f shell has several states in r²SCAN, and a calculation can end in one that is up to 0.1 eV per atom above the lowest, with another gap and another ranking of the magnetic orders.", "The moments on neptunium are the spins alone, without the orbital moment, which opposes the spin and is usually as large or larger. The real moments on neptunium, and their order, may be quite different, or they may vanish.", "r²SCAN puts the filled 5f levels of neptunium too high and the empty ones too low, so the real gap may be much wider than r²SCAN's, as it was by 1.5 to 2 eV in our tests of three dioxides.", "With spin–orbit coupling a gap in r²SCAN+rVV10 is usually too narrow, so it needn't be nearer the real one than the gap without."], "caution": "Some of these results are doubtful; see the notes after them.", "structure": {"cell": {"a": 7.082, "b": 12.313, "c": 6.266, "beta": 112.21}, "sites": [["Gd", "2a", 0, 0, 0], ["Np", "2a", 0, 0.6693, 0], ["Cl", "4c", 0.2205, 0.8387, 0.2609], ["Cl", "4c", 0.2369, 0.0095, 0.7542], ["Cl", "4c", 0.2449, 0.6543, 0.7488]], "relaxed_in": "r²SCAN+rVV10", "starting_structure": "a calculated one from the Open Quantum Materials Database"}, "values": {"magnetic_order": "antiferromagnetic", "net_moment_μB_per_formula_unit": 0.0, "site_moments_μB": {"Gd": [6.94, -6.94], "Np": [3.68, -3.68]}, "with_spin_orbit": {"sizes_of_spin_moments_μB": {"Gd": 6.91, "Np": 3.54}}, "without_it_on_the_same_k_points": {"sizes_of_spin_moments_μB": {"Gd": 6.94, "Np": 3.68}}}, "ground_state": {"method": "r²SCAN+rVV10", "program": "dft", "energy_above_hull_meV_per_atom": 106}, "notes_on_the_results": {"notes": ["By their coarse meshes of k-points, the list's energies can be several meV off.", "Np spins are opposed in all of the Np–Np pairs at 6.27 Å and in all at 7.08 Å. Gd spins are opposed in all of the Gd–Gd pairs at 6.27 Å and in all at 7.08 Å. The spins form (1 1 −1) layers 1.7 to 3.4 Å apart, two up and two down.", "This is the lowest state found from 12 collinear starts. The list's distances and energies, per Gd or Np atom, are from rougher runs with fewer k-points, on the structure to which parallel spins first relaxed. With the two compared states relaxed and with the full k-points, this state lies 2.5 meV per Gd or Np atom below parallel spins. The list leaves out further states, from −15.2 up.", "Parallel spins gain 19.7 meV per Gd or Np atom by a distortion that changes the crystal's symmetry, to which an opposed order led, and the comparison allows for that. Much of that gain may come from another filling of the f orbitals, and not from the atoms' moves.", "In its magnetic order, a distortion strains the crystal by up to 2.1% and shifts atoms by up to 0.06 Å, which is averaged out in the structure that is given."]}}